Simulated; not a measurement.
{"formula": "La8RuRh2Ir", "space_group": "P2/m", "property": "Mössbauer parameters", "of": {"nucleus": "193Ir"}, "method": {"name": "r²SCAN", "program": "dft", "known_error": "These runs use's own PAW data, which differ from the ground state's."}, "notes": ["Spin–orbit coupling is left out, which can move the gradients at and beside Ir. In our tests it moved some heavy elements' by next to nothing, and Bi's in Bi₂Se₃ by over half."], "values": {"sites": {"Ir": {"isomer_shift_mm_per_s": 3.72, "quadrupole_splitting_mm_per_s": 1.86, "Vzz_1e21_V_per_m2": 12.0, "asymmetry": 0.06, "Vzz_axis": "along b"}}}, "structure": {"cell": {"a": 6.762, "b": 8.583, "c": 6.801, "beta": 90.48}, "sites": [["La", "2m", 0.276, 0, 0.3257], ["La", "2n", 0.2799, 0.5, 0.3282], ["La", "4o", 0.2155, 0.2468, 0.8277], ["Ru", "1a", 0, 0, 0], ["Rh", "2l", 0.5, 0.2499, 0.5], ["Ir", "1b", 0, 0.5, 0]], "relaxed_in": "r²SCAN", "starting_structure": "a calculated one from the Alexandria database"}, "ground_state": {"method": "r²SCAN", "program": "dft", "energy_above_hull_meV_per_atom": 18, "magnetic_order": "none"}, "notes_on_the_results": {"notes": ["The parameters are for atoms at rest. Velocities are for the γ ray of 73 keV. The splitting has the sign of eQVzz, for the ground level's tabulated quadrupole moment Q of +751 mb (Stone, IAEA, INDC(NDS)-0833, 2021).", "By Löwdin's projections in the DFT code, Ir's d orbitals hold 8.10 electrons, and dxy + dx²−y² − (dxz + dyz)/2 − dz² is −0.01, with z along the axis of Vzz. These counts move charge from anions to cations, so they compare only between sites with like neighbours, and to about 0.03 electron. A positive imbalance makes Vzz more positive, but uneven p orbitals, which aren't counted, often outweigh it.", "The isomer shift is against Ir metal, from the density at the nucleus by a straight line that is fitted to the measured shifts of 7 sites. So few sites make the known error itself unsure, and five of them are complex ions, which we calculated in salts of our own choice."]}, "run_times": {"this_property": ["r²SCAN single point with electric field gradients (12 atoms, 490 k-points): 2.3 min on 4 vCPUs (Intel Xeon).", "r²SCAN single point with electric field gradients on a coarser k-mesh as a check (12 atoms, 216 k-points): 82 s on 4 vCPUs (Intel Xeon).", "r²SCAN single point (12 atoms, 216 k-points): 31 s on 16 vCPUs (AMD EPYC).", "Together these used 23 vCPU-minutes."]}}